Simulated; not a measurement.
{"formula": "Mg2MnI6", "space_group": "P-31m", "property": "magnetic ground state among collinear orders", "method": {"name": "r²SCAN+U+rVV10 (U = 1.7 eV on Mn)", "program": "dft", "known_error": "On oxides and halides with a U in our tests, it told rightly whether a magnet has a net moment or is an antiferromagnet in 158 of 184, missed measured ordered moments by 0.3 μB on average, and gave an order to 10 of 11 that really have none. Its competing phases and elements may have used any of our builds. Put on one zero, their energies agreed within 0.13 meV per atom in nine of ten, but about one magnetic run in fifty ended in another state."}, "notes": ["The moments are spins alone, and a site's is that within a sphere whose radius is about 0.4 of its atom's shortest bond.", "The values with spin–orbit coupling rest on a further run, with no atom moved and the spins started along c. All the others leave it out.", "In our tests on five chlorides and bromides, the gap in r²SCAN with a U was up to 1.5 eV too narrow.", "With spin–orbit coupling a gap in r²SCAN+U+rVV10 is usually too narrow, so it needn't be nearer the real one than the gap without."], "caution": "Some of these results are doubtful; see the notes after them.", "values": {"magnetic_order": "antiferromagnetic", "kind_of_order_is_decided_in_this_method": true, "net_moment_μB_per_formula_unit": 0.0, "site_moments_μB": {"Mn": [4.62, -4.62]}, "with_spin_orbit": {"sizes_of_spin_moments_μB": {"Mn": 4.62}}, "without_it_on_the_same_k_points": {"sizes_of_spin_moments_μB": {"Mn": 4.62}}, "list_of_orders": [{"order": "the ground state's order (spins opposed in none of the Mn–Mn pairs at 6.87 Å and 2/3 at 7.19 Å)", "energy_meV_per_magnetic_atom": -0.9}, {"order": "spins opposed in all of the Mn–Mn pairs at 6.87 Å and 2/3 at 7.19 Å", "energy_meV_per_magnetic_atom": -0.7}, {"order": "spins opposed in all of the Mn–Mn pairs at 6.87 Å and none at 7.19 Å", "energy_meV_per_magnetic_atom": -0.6}, {"order": "parallel spins", "energy_meV_per_magnetic_atom": 0}]}, "structure": {"cell": {"a": 7.189, "c": 6.872}, "sites": [["Mg", "2c", "1/3", "2/3", 0], ["Mn", "1a", 0, 0, 0], ["I", "6k", 0.3332, 0, 0.2428]], "relaxed_in": "r²SCAN+U+rVV10 (U = 1.7 eV on Mn)", "starting_structure": "a calculated one from the Alexandria database"}, "ground_state": {"method": "r²SCAN+U+rVV10", "program": "dft", "energy_above_hull_meV_per_atom": 0}, "notes_on_the_results": {"notes": ["By their coarse meshes of k-points, the list's energies can be several meV off.", "The lowest orders that were compared lie within 1 meV per magnetic atom of each other, so in this method the crystal would order only below about 10 K, if at all, unless other pairs of spins couple more strongly.", "Spins are parallel out to 6.87 Å, and opposed in 2/3 of the Mn–Mn pairs at 7.19 Å and in 2/3 at 9.95 Å. The spins form alternating (100) layers, 6.2 Å apart. With its spins parallel, the net moment is 5.00 μB per formula unit, which counts the spin outside the spheres too.", "This is the lowest state found from eight collinear starts. The list's distances and energies, per Mn, are from rougher runs with fewer k-points, on the structure relaxed from parallel spins. With the full k-points, and relaxed only where that promised a gain, this state lies 0.8 meV per Mn below parallel spins. Relaxing this order promised next to no gain, so its structure is the one to which the parallel start relaxed.", "The ground state's band edges weren't searched for again with spin–orbit coupling, so its gap with that may be too wide."]}}